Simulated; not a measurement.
{"formula": "Gd3BiO3", "space_group": "C2/m", "property": "core-level binding energy in X-ray photoemission", "of": {"line": "Bi 4f7/2"}, "method": {"name": "HSE06 without the valence electrons' spin–orbit coupling, with a core electron taken out of one atom in a supercell of 56 atoms, and the valence electrons relaxed (ΔSCF)", "program": "dft", "known_error": "In our tests without moments, this calculation in HSE06 put 15 measured lines of elements past Ti too low by 0.4 to 2.8 eV, so only differences between one element's crystals should be set against measurements."}, "notes": ["The spins were started in the crystal's antiferromagnetic order.", "The hole leaves the supercell charged. The DFT code adds 0.13 eV for its periodic images, with the electrons' permittivity of 9.6 to 32.0 that it gives in PBEsol.", "Counted from the valence band's top, an energy tells as much of that top as of the atom's charge, and a spectrum that is counted from the Fermi level would lie higher.", "If the valence band's top is mainly of the p states of Bi, spin–orbit coupling would raise it, and the energy with it, by tenths of an eV.", "The energies are the calculation's own, with no measured line to set their scale. In the supercell, the DFT code's search for a lower state of the electrons was off. Satellites, vibrations and surfaces are left out.", "The remaining notes are on the crystal's structure and ground state.", "The ground state's band edges weren't searched for again with spin–orbit coupling, so its gap with that may be too wide. The ground state's two gaps alone don't show whether spin–orbit coupling has inverted the bands.", "r²SCAN can choose the wrong magnetic order, or give one to a crystal that really has none."], "values": {"binding_energy_from_the_valence_band_top_eV": 155.29, "counted_from": "the valence band's top"}, "structure": {"cell": {"a": 13.318, "b": 3.954, "c": 11.894, "beta": 118.65}, "sites": [["Gd", "4i", 0.1212, 0, 0.4404], ["Gd", "4i", 0.1292, 0, 0.9024], ["Gd", "4i", 0.3472, 0, 0.7953], ["Bi", "4i", 0.3797, 0, 0.3194], ["O", "4i", 0.0625, 0, 0.1957], ["O", "4i", 0.3105, 0, 0.5912], ["O", "4i", 0.3391, 0, 0.9874]], "relaxed_in": "r²SCAN", "starting_structure": "a calculated one from the Materials Project"}, "ground_state": {"method": "r²SCAN", "program": "dft", "energy_above_hull_meV_per_atom": 8, "magnetic_order": "antiferromagnetic"}, "notes_on_the_results": {"notes": ["The same calculation in plain r²SCAN gives 156.57 eV. Part of that difference is the core's own, and alike in all of the element's crystals.", "The remaining notes are on the crystal's structure and ground state.", "At its size, the gap in r²SCAN is typically 20 to 40% too narrow, by our tests, and can be under half the real one."]}, "run_times": {"this_property": ["HSE06 single point (28 atoms, 16 k-points, spin-polarised): 91 s on 16 vCPUs (AMD EPYC).", "PBEsol DFPT permittivity and Born charges with their ground state (28 atoms, 60 k-points, 360-point k-mesh for the field's response in a reduced basis, spin-polarised): 38 min on 32 vCPUs (Intel Xeon).", "pydefect, image-charge correction: 2 s on 4 vCPUs (AMD EPYC).", "HSE06 ΔSCF core-level binding energy from a ground state and a core-hole run (56 atoms, 8 k-points, spin-polarised): 88 min on 32 vCPUs (Intel Xeon).", "r²SCAN single point (28 atoms, 16 k-points, spin-polarised): 16 s on 16 vCPUs (AMD EPYC).", "r²SCAN ΔSCF core-level binding energy from a ground state and a core-hole run (56 atoms, 8 k-points, spin-polarised): 3.9 min on 16 vCPUs (AMD EPYC).", "Together these used 69 vCPU-hours."]}}